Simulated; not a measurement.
{"formula": "AlSn4Sb5", "space_group": "R3m", "property": "spin–orbit splittings at the band edges", "method": {"name": "r²SCAN with spin–orbit coupling", "program": "dft", "known_error": "In our tests on 11 semiconductors with no atom heavier than tellurium, r²SCAN's split-off energies were typically 5% under the measured ones (in Carrier and Wei, arXiv:cond-mat/0403409), while its gaps are usually too narrow, and its spin splittings have had only one test against measurement (Sakano et al., arXiv:1205.3005)."}, "notes": ["The bands, and so the gap, were made self-consistent with spin–orbit coupling, with no atom moved.", "Coordinates of k are in the reciprocal axes of the conventional cell.", "The remaining notes are on the crystal's structure and ground state.", "With spin–orbit coupling a gap in r²SCAN+rVV10 is usually too narrow, so it needn't be nearer the real one than the gap without."], "caution": "Some of these results are doubtful; see the notes after them.", "structure": {"cell": {"a": 4.357, "c": 68.837}, "sites": [["Al", "3a", 0, 0, 0], ["Sn", "3a", 0, 0, 0.1952], ["Sn", "3a", 0, 0, 0.3873], ["Sn", "3a", 0, 0, 0.6079], ["Sn", "3a", 0, 0, 0.8005], ["Sb", "3a", 0, 0, 0.1543], ["Sb", "3a", 0, 0, 0.3463], ["Sb", "3a", 0, 0, 0.5477], ["Sb", "3a", 0, 0, 0.7398], ["Sb", "3a", 0, 0, 0.9619]], "relaxed_in": "r²SCAN+rVV10", "starting_structure": "a calculated one from the Alexandria database"}, "values": {"r²SCAN_gap_without_the_coupling_eV": 0.25, "r²SCAN_gap_with_the_coupling_eV": 0.14, "valence_top_at": "near k = (0.03, 0.04, 0.03)", "conduction_bottom_at": "zone-boundary point k = (0, 0.5, 1)", "valence_spin_splitting_meV": 50, "conduction_spin_splitting_meV": 0, "conduction_spin_splitting_coefficient_α_eV_Å": 0.17}, "ground_state": {"method": "r²SCAN+rVV10", "program": "dft", "energy_above_hull_meV_per_atom": 127, "magnetic_order": "none"}, "notes_on_the_results": {"notes": ["In so narrow a gap the coupling may have inverted the bands, which this calculation doesn't check.", "r²SCAN's gap with the coupling, 0.14 eV, is well under HSE06's with spin–orbit coupling, 0.35, which can make the spin splittings many times too large.", "Without the coupling, neither edge is a threefold level that lies clear of the other bands, so no split-off energy is given.", "Spins at the valence edge: the band's two branches lie 50 meV apart. The edge lies 0.105 Å⁻¹ from Γ, where time reversal makes them meet, and 52 meV higher than the band there. That is more than the splitting, so the edge has been moved by something else, and no linear coefficient describes it. Close to Γ the band's branches part by 2αk, with α of 0.67 eV Å across [0 0 1] and next to nothing along it, which doesn't count as the edge's.", "Spins at the conduction edge: the band's two branches lie within 1 meV of each other. Near the zone-boundary point k = (0, 0.5, 1) they part by 2αk, with a linear coefficient α of 0.17 eV Å across [1 3 −1] and next to nothing along it. The spins mix Rashba's pattern with Dresselhaus's. Their component along any one axis makes up at most 55% of their squared length, with each direction of k weighted by its splitting squared. The points that are equivalent to it, or nearly, have other axes, and over them all the share is 43%. Rashba's pattern makes up 32% of the spins' squared length, with the same weights.", "The remaining notes are on the crystal's structure and ground state.", "In r²SCAN+rVV10, a gap as narrow as this crystal's is often half the real one, or less."]}, "run_times": {"this_property": ["r²SCAN single point, 2 runs (10 atoms): 14 s (49 k-points) and 19 s (169 k-points) on 4 vCPUs (AMD EPYC).", "r²SCAN single point with band energies (10 atoms, 64 k-points, bands at 60 k-points): 14 s on 16 vCPUs (AMD EPYC).", "r²SCAN single point with band energies (10 atoms, 64 k-points, bands at 42 k-points): 33 s on 4 vCPUs (AMD EPYC).", "r²SCAN+SOC single point with band energies (10 atoms, 49 k-points, with a search for the band edges over many further k-points): 45 s on 16 vCPUs (AMD EPYC).", "Together these used 20 vCPU-minutes."]}}